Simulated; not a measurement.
{"formula": "Ge3O4", "space_group": "P4_2/mbc", "property": "point defect", "of": {"defect": "C on O's site", "site": ["O", "8h", 0.1023, 0.6203, 0]}, "method": {"name": "HSE06 supercell at one k-point, with the atoms held where r²SCAN left them after a search in PBEsol, and corrected for its size", "program": "VASP 6.6.1, with our DFT code for the band gap and the permittivities, and pydefect 0.10.1 for the correction", "known_error": "Only two deep acceptors' levels were checked, which were 0.06 and 0.13 eV deeper than measured; it binds localised holes less deeply than our study in r²SCAN, by up to 2 eV in the widest gaps."}, "notes": ["Only the nearest neighbours are listed, so longer bonds may be left out.", "The remaining notes are on the crystal's structure and ground state.", "The gap in r²SCAN is typically 20 to 30% too narrow, by our tests."], "caution": "Some of these results are doubtful; see the notes after them.", "values": {"host_band_gap_eV": 3.18, "stable_charges": [0, -1, -2], "further_charges_may_be_stable": true, "transition_levels": [{"charges": "0/-1", "above_valence_band_eV": 1.02, "below_conduction_band_eV": 2.16}, {"charges": "-1/-2", "above_valence_band_eV": 1.34, "below_conduction_band_eV": 1.84}]}, "structure": {"cell": {"a": 8.042, "c": 5.641}, "sites": [["Ge", "4d", 0, 0.5, 0.25], ["Ge", "8h", 0.148, 0.1674, 0], ["O", "8g", 0.3317, 0.8317, 0.25], ["O", "8h", 0.1023, 0.6203, 0]], "relaxed_in": "r²SCAN", "starting_structure": "a guess, made by putting other elements into another crystal's structure, and relaxing or resizing it with learned potentials"}, "ground_state": {"method": "r²SCAN", "program": "our DFT code", "energy_above_hull_meV_per_atom": 100, "magnetic_order": "none"}, "notes_on_the_results": {"notes": ["Charges from +2 to −2 were calculated, in a supercell of 56 atoms whose images lie 9.8 Å apart. There, at one mean-value k-point, away from Γ, VASP relaxed 15 defect structures with PBEsol, and then, with r²SCAN, the best at each charge that the defect held. A relaxation stops, often at its first step in the second functional, once it is predicted to gain under 4 meV more in the first or 8 meV in the second, and that gain is counted. One that runs out of steps may have up to 50 meV left. The size correction (after Kumagai and Oba) uses a static permittivity of 12.1 to 15.7 by axis. Of two sites it is on the one that is lowest at a charge of −2, by 1.15 eV in PBEsol. Its other charges were started only there, and on another site its levels may differ.", "VASP then ran HSE06 on four of the defect's structures and on the perfect cell, with the atoms held. Those are the states that were stable in r²SCAN or might become so, and the hybrid hasn't tested any other charge. The valence-band top is the perfect cell's highest level, moved by r²SCAN's step from its k-point to the true top, and the gap of 3.2 eV is HSE06's by our DFT code.", "As the Fermi level rises through the gap, the defect's charge goes from 0 to −1, then −2. (0/−1) lies 1.02 eV above the valence-band top and 2.16 eV below the conduction-band bottom. (−1/−2) lies 1.34 eV above the valence-band top and 1.84 eV below the conduction-band bottom. No positive state was found to be stable in the gap.", "Counting from the valence-band top, the study from r²SCAN's energies, in the same gap, has (0/−1) unsettled at 0.70 eV; (−1/−2) at 1.58 eV. That study's energy at a charge of −1 isn't plain r²SCAN's, whose self-interaction tends to spread a carrier. The trapped hole's energy is taken from its orbital, as calculated in the same structure without that carrier.", "At a charge of −2, it has 4 Ge at 1.93 to 2.06 Å, where O had 3 Ge at 1.90 to 2.04 Å. At a charge of −1, with one unpaired electron and 60% of the atoms' spin on one Ge and one C, it has 4 Ge at 1.90 to 2.15 Å, where O had 3 Ge at 1.90 to 2.04 Å. At a charge of 0, it has 4 Ge at 1.99 to 2.05 Å, where O had 3 Ge at 1.90 to 2.04 Å, and lies 0.4 Å off the site.", "With self-interaction taken out, the study in r²SCAN traps a hole 1.58 eV from the valence-band top, at a charge of −1. Methods can differ by half an eV or more on such a carrier, even on one structure.", "At a charge of +1, r²SCAN's own state would be stable. It is left out, since this method can't put a further hole's energy on the same footing as the trapped first one's, so the defect may well turn positive.", "HSE06 often makes so wide a gap too narrow, by a few tenths of an eV or, in the widest, by over 2 eV, so levels may lie further from one edge or both than is given, and one just inside the true gap may be missed.", "The remaining notes are on the crystal's structure and ground state.", "The crystal's relaxation began in space group Pbam with 28 atoms in the primitive cell, and ended within 0.03 Å of the higher symmetry of space group P4_2/mbc.", "Learned potentials relaxed some other structures of this formula and put them higher, and DFT didn't calculate them, so one may still be lower."]}, "run_times": {"this_property": ["Our DFT code, r²SCAN single point (28 atoms, 24 k-points): 12 s on 4 vCPUs (Intel Xeon).", "Our DFT code, HSE06 single point with band energies (28 atoms, 36 k-points, bands at 1 k-point): 1.7 min on 16 vCPUs (Intel Xeon).", "Our DFT code, r²SCAN single point with band energies (28 atoms, 54 k-points, bands at 4 k-points): 13 s on 4 vCPUs (Intel Xeon).", "Our DFT code, r²SCAN DFPT Γ-point phonons, permittivity and Born charges with their ground state (28 atoms, 48 k-points, further k-points of its own for the field's response): 97 s on 16 vCPUs (AMD EPYC).", "pydefect, finite-size charge corrections, 32 runs: 2 to 5 s each on 4 vCPUs (AMD EPYC), summing to 87 s.", "Its runs, timed or not, include those on the perfect crystal, and the semilocal search for the defect's structures."]}}